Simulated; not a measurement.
{"formula": "C24H20N4O4", "space_group": "P-1", "property": "Bader charges", "method": {"name": "r²SCAN+rVV10, with Bader's analysis of the density", "program": "our DFT code", "known_error": "In our tests on over 100 crystals, our DFT code's and VASP's mean charges of an element differed by 0.01 e in the median, and by about 0.3 e at most, in perchlorates, where our DFT code's match a calculation with all the electrons."}, "notes": ["Sites are numbered by element in the order of the structure's list, and are given only where an element's atoms differ by 0.05 e or more.", "A Bader charge is not an oxidation state: in a salt it's usually smaller, and in an alloy it also counts how the atoms share the space.", "Our own script averages the atoms' charges, and gives any maximum of the density on a bond between two like atoms of a non-metal or metalloid to those atoms.", "The remaining notes are on the crystal's structure and ground state.", "In a crystal of molecules, the gap in r²SCAN+rVV10 was typically 35 to 45% narrower than by G₀W₀ in our tests."], "values": {"mean_charges_e": {"C": 0.29, "H": 0.18, "O": -1.27, "N": -1.37}, "charges_of_unlike_sites_e": {"C1": -0.04, "C2": -0.04, "C3": -0.03, "C4": 1.73, "C5": 0.48, "C6": -0.03, "C7": 0.01, "C8": 1.07, "C9": -0.05, "C10": -0.02, "C11": 0.38, "C12": 0.01, "H1": 0.06, "H2": 0.06, "H3": 0.1, "H4": 0.1, "H5": 0.58, "H6": 0.53, "H7": 0.12, "H8": 0.11, "H9": 0.08, "H10": 0.08}, "mean_basin_volumes_Å3": {"C": 10.1, "H": 5.3, "O": 16.3, "N": 12.9}}, "structure": {"cell": {"a": 7.468, "b": 8.823, "c": 8.931, "alpha": 61.06, "beta": 73.02, "gamma": 69.14}, "sites": [["C", "2i", 0.0242, 0.0131, 0.3345], ["C", "2i", 0.0308, 0.1327, 0.5241], ["C", "2i", 0.0558, 0.1468, 0.357], ["C", "2i", 0.1179, 0.3029, 0.2028], ["C", "2i", 0.2491, 0.8063, 0.0433], ["C", "2i", 0.3233, 0.4682, 0.596], ["C", "2i", 0.3255, 0.9509, 0.9384], ["C", "2i", 0.3573, 0.6885, 0.8342], ["C", "2i", 0.3919, 0.4382, 0.4481], ["C", "2i", 0.4258, 0.9601, 0.776], ["C", "2i", 0.4295, 0.5317, 0.6486], ["C", "2i", 0.4423, 0.8324, 0.7229], ["H", "2i", 0.0404, 0.029, 0.2036], ["H", "2i", 0.056, 0.2371, 0.5406], ["H", "2i", 0.1731, 0.7816, 0.1731], ["H", "2i", 0.1826, 0.449, 0.6688], ["H", "2i", 0.2022, 0.5692, 0.0857], ["H", "2i", 0.2683, 0.4697, 0.8943], ["H", "2i", 0.308, 0.0526, 0.9803], ["H", "2i", 0.3015, 0.3999, 0.4038], ["H", "2i", 0.4919, 0.0705, 0.6902], ["H", "2i", 0.5187, 0.8417, 0.5972], ["O", "2i", 0.128, 0.4254, 0.2342], ["O", "2i", 0.1572, 0.3029, 0.0566], ["N", "2i", 0.2661, 0.6814, 0.9917], ["N", "2i", 0.352, 0.5564, 0.8011]], "relaxed_in": "r²SCAN+rVV10", "starting_structure": "a measured one from the Crystallography Open Database"}, "ground_state": {"method": "r²SCAN+rVV10", "program": "our DFT code", "energy_above_hull_meV_per_atom": 182, "magnetic_order": "none"}, "notes_on_the_results": {"notes": ["The basins leave out 2% of the cell, where the density is under 0.001 electrons per bohr³.", "The remaining notes are on the crystal's structure and ground state.", "Its volume ends 8% smaller than in the measured structure from which it began. The calculation leaves out thermal and zero-point expansion."]}, "run_times": {"this_property": ["Our DFT code, r²SCAN+rVV10 single point with Bader charges (52 atoms, 80 k-points): 28 s on 16 vCPUs (AMD EPYC)."]}}